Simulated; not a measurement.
{"formula": "LaTeF", "space_group": "P-6m2", "property": "relaxed structure and formation energy", "method": {"name": "r²SCAN", "program": "dft", "known_error": "On oxides and halides in our tests, it missed measured formation enthalpies by 0.07 eV per atom and volumes by 1% on average. Its competing phases and elements may have used any of our builds. Put on one zero, their energies agreed within 0.13 meV per atom in nine of ten, but about one magnetic run in fifty ended in another state."}, "notes": ["A learned potential took the relaxation's first steps, and DFT finished it. No distortion of lower symmetry was looked for, except any that an order of spins or orbitals brings, so the crystal may be unstable against one.", "The values with spin–orbit coupling rest on a further run, with no atom moved. All the others leave it out.", "The hull is built from a list of measured and predicted phases of these elements, in the same method. Most of those were relaxed by a learned potential and then loosely by DFT, which in a few left the potential's cell as it was.", "The formation energy is relative to double hcp La, trigonal Te and F₂ molecules.", "With spin–orbit coupling a gap in r²SCAN is usually too narrow, so it needn't be nearer the real one than the gap without."], "values": {"formation_energy_eV_per_atom": -3.07, "energy_above_hull_meV_per_atom": 0, "cohesive_energy_eV_per_atom": 5.43, "band_gap_eV": 1.06, "gap_is_direct": true, "least_direct_gap_eV": 1.06, "density_g_per_cm3": 6.48, "volume_Å3_per_atom": 24.38, "magnetic_order": "none", "formation_energy_with_spin_orbit_eV_per_atom": -3.066, "band_gap_with_spin_orbit_eV": 0.8, "least_direct_gap_with_spin_orbit_eV": 0.8, "dimensions_of_bonding": 3, "is_polar": false, "nearest_neighbours_Å": {"La–F": 2.49, "La–Te": 3.37}, "neighbours": {"La": "3 F at 2.49 Å and 6 Te at 3.37 Å [LaF₃Te₆ tricapped trigonal prism]", "Te": "6 La at 3.37 Å", "F": "3 La at 2.49 Å"}, "lowest_mixture_of_other_formulas": [{"formula": "La2TeF4", "space_group": "R-3m", "share_of_atoms": 0.583, "formation_energy_eV_per_atom": -3.904, "structure_is_from": "Alexandria"}, {"formula": "La2Te3", "space_group": "Pnma", "share_of_atoms": 0.417, "formation_energy_eV_per_atom": -1.886, "structure_is_by_analogy": true}], "energy_above_that_mixture_meV_per_atom": -7}, "structure": {"cell": {"a": 4.307, "c": 4.554}, "sites": [["La", "1a", 0, 0, 0], ["Te", "1d", "1/3", "2/3", 0.5], ["F", "1e", "2/3", "1/3", 0]], "relaxed_in": "r²SCAN", "before_relaxation": {"source": "a calculated one from the Alexandria database", "space_group": "P-6m2", "cell": {"a": 4.316, "c": 4.554}, "sites": [["La", "1a", 0, 0, 0], ["Te", "1d", "1/3", "2/3", 0.5], ["F", "1e", "2/3", "1/3", 0]]}}, "notes_on_the_results": {"notes": ["Through its 6 Te and 3 F, La shares faces with 8 La, and corners with 12 La.", "Another structure of this formula, one built by analogy with a form of LaSeF, in space group P6_3/mmc, lies 9 meV per atom above the crystal.", "The relaxed crystal is itself among the listed phases, one from OQMD.", "No moments survive from a start with parallel spins.", "The band gap is direct, at Γ.", "At its size, the gap in r²SCAN is typically 20 to 40% too narrow, by our tests, and can be under half the real one."]}, "run_times": {"relaxation_and_ground_state": ["The learned potential PET-MAD, first guess at the structure, which DFT may not use (3 atoms): 12 s on 4 vCPUs (AMD EPYC).", "r²SCAN single point, 3 runs (3 atoms): from 4 s (5×5×5 k-mesh) to 7 s (648 k-points) on 4 vCPUs (AMD EPYC), summing to 18 s.", "r²SCAN relaxation (3 atoms, 135 k-points, 4 steps): 7 s on 4 vCPUs (AMD EPYC).", "r²SCAN single point with band energies, 2 runs (3 atoms, 135 k-points): 6 s (bands at 88 k-points) and 6 s (bands at 3 k-points) on 4 vCPUs (AMD EPYC).", "r²SCAN+SOC single point with band energies, 2 runs (3 atoms, 5×5×5 k-mesh): 7 s (bands at 7 k-points) and 7 s (with a search for the band edges over many further k-points) on 4 vCPUs (AMD EPYC).", "Together these used 4.2 vCPU-minutes."]}}